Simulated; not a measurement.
{"formula": "SnO", "space_group": "P2_12_12_1", "property": "spin–orbit splittings at the band edges", "method": {"name": "r²SCAN with spin–orbit coupling", "program": "dft", "known_error": "In our tests on 11 semiconductors with no atom heavier than tellurium, r²SCAN's split-off energies were typically 5% under the measured ones (in Carrier and Wei, arXiv:cond-mat/0403409), while its gaps are usually too narrow, and its spin splittings have had only one test against measurement (Sakano et al., arXiv:1205.3005)."}, "notes": ["The bands, and so the gap, were made self-consistent with spin–orbit coupling, with no atom moved."], "caution": "The crystal's structure or ground state is in some doubt; see the notes after the results.", "values": {"r²SCAN_gap_without_the_coupling_eV": 0.93, "r²SCAN_gap_with_the_coupling_eV": 0.92, "valence_top_at": "Γ", "conduction_bottom_at": "Γ", "valence_spin_splitting_meV": 0, "valence_spin_splitting_coefficient_α_eV_Å": 0.05, "conduction_spin_splitting_meV": 0, "conduction_spin_splitting_coefficient_α_eV_Å": 0.22}, "measured": ["Measured on SnO (P4/nmm): band gap 0.7 eV.", "Measured on SnO (P4/nmm): band gap 0.7 eV (indirect, optical absorption)."], "structure": {"cell": {"a": 4.979, "b": 5.519, "c": 11.438}, "sites": [["Sn", "4a", 0.148, 0.0026, 0.4841], ["Sn", "4a", 0.2106, 0.6855, 0.7511], ["O", "4a", 0.0111, 0.0465, 0.3088], ["O", "4a", 0.1931, 0.6537, 0.9376]], "relaxed_in": "r²SCAN", "starting_structure": "a calculated one from the Alexandria database"}, "ground_state": {"method": "r²SCAN", "program": "dft", "energy_above_hull_meV_per_atom": 111, "magnetic_order": "none"}, "notes_on_the_results": {"notes": ["Without the coupling, neither edge is a threefold level that lies clear of the other bands, so no split-off energy is given.", "Spins at the valence edge: the band's two branches lie within 1 meV of each other. Near Γ they part by 2αk, with a linear coefficient α of 0.05 eV Å along [0 1 0] and under 0.05 across it. The spins point towards the point or away from it, in a radial pattern, one way where k lies along [0 0 1] and the other way where it lies across that. Their component along any one axis makes up at most 55% of their squared length, with each direction of k weighted by its splitting squared. Rashba's pattern makes up 0% of the spins' squared length, with the same weights.", "Spins at the conduction edge: the band's two branches lie within 1 meV of each other. Near Γ they part by 2αk, with a linear coefficient α of 0.22 eV Å along [0 1 0] and 0.06 across it. The spins point towards the point or away from it, in a radial pattern. Their component along any one axis makes up at most 88% of their squared length, with each direction of k weighted by its splitting squared. Rashba's pattern makes up 0% of the spins' squared length, with the same weights.", "The remaining notes are on the crystal's structure and ground state.", "Another structure of this formula, a measured one (COD 1100021) in space group P4/nmm, lies 71 meV per atom below the crystal.", "At its size, the gap in r²SCAN is typically 20 to 40% too narrow, by our tests, and can be under half the real one."]}, "run_times": {"this_property": ["r²SCAN+SOC single point with band energies (16 atoms, 48 k-points, with a search for the band edges over many further k-points): 74 s on 16 vCPUs (AMD EPYC)."]}}